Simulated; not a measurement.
{"formula": "La2Fe2In", "space_group": "Immm", "property": "plasma frequency and Fermi velocity", "method": {"name": "r²SCAN", "program": "The DFT code and BoltzTraP2 26.3.1", "known_error": "In our tests on 28 metals, its plasma frequencies missed the measured ones by 13% in the median and were mostly too high, most of all in the magnets Fe and FeSn, at 1.7 and 2.6 times the measured."}, "notes": ["BoltzTraP2 interpolated the bands from 632 irreducible k-points. The sums over the Fermi surface are at 300 K, without spin–orbit coupling. The plasma frequency is Drude's, unscreened. All electrons are taken to have one mean free path λ, which isn't calculated. Correlations that make electrons heavier are left out.", "These are the figures of the magnetic order that is given, and can change much with that order.", "The remaining notes are on the crystal's structure and ground state.", "r²SCAN puts the magnetic metals Cr, Fe and Co too low in energy beside many of their compounds, so one that has been made can seem unstable, most of all where that element is among its competing phases.", "r²SCAN can give a metal moments that are too large, or that the real one lacks, and can choose the wrong order."], "caution": "The crystal's structure or ground state is in some doubt; see the notes after the results.", "values": {"plasma_frequency_eV": 1.76, "rms_fermi_velocity_1e5_m_per_s": 1.94, "resistivity_times_mean_free_path_1e-16_ohm_m2": 33.1, "lowest_plasma_frequency_eV": 1.55, "highest_plasma_frequency_eV": 1.88, "resistivity_times_mean_free_path_along_best_axis_1e-16_ohm_m2": 29.4, "resistivity_times_mean_free_path_along_worst_axis_1e-16_ohm_m2": 43.5}, "structure": {"cell": {"a": 4.487, "b": 5.752, "c": 9.386}, "sites": [["La", "4i", 0, 0, 0.3004], ["Fe", "4g", 0, 0.2829, 0], ["In", "2b", 0, 0.5, 0.5]], "relaxed_in": "r²SCAN", "starting_structure": "a guess, made by putting other elements into a known structure and scaling its cell"}, "ground_state": {"method": "r²SCAN", "program": "dft", "energy_above_hull_meV_per_atom": 267, "magnetic_order": "antiferromagnetic"}, "notes_on_the_results": {"notes": ["The plasma frequency is 1.88 eV along a, 1.84 along c and 1.55 along b, with a root mean square of 1.76. On their own k-mesh, these sums have 0.76 states per eV and atom at the Fermi level.", "The resistivity times λ is 29.4 × 10⁻¹⁶ Ω m² along a, 29.8 along c and 43.5 along b, with a harmonic mean of 33.1.", "The remaining notes are on the crystal's structure and ground state.", "Another structure of this formula, one built by analogy with a form of La₂Ni₂In, in space group Pbam, lies 23 meV per atom below the crystal.", "In its magnetic order, a distortion strains the crystal by up to 0.6%, which is averaged out in the structure that is given."]}, "run_times": {"this_property": ["r²SCAN single point with band energies, 5 runs (10 atoms, 432 k-points, spin-polarised): from 39 s (bands at 88 k-points) to 67 s (bands at 632 k-points) on 16 vCPUs (AMD EPYC), summing to 4.0 min.", "BoltzTraP2, band interpolation and Boltzmann transport, 3 runs (10 atoms, 16 bands): from 5 s (88 irreducible k-points) to 8 s (632 irreducible k-points) on 4 vCPUs (AMD EPYC), summing to 19 s.", "Together these used 66 vCPU-minutes."]}}